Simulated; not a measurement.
{"material": "amorphous Al₀.₆Si₀.₄O₁.₂₄N₀.₃₁ on 4H-SiC", "family": "amorphous insulators on GaN and silicon carbide", "design": {"channel": "4H-SiC", "host": "Al", "guest": "Si", "share": 0.4, "nitrogen": 0.2}, "what": "one cell of amorphous Al₀.₆Si₀.₄O₁.₂₄N₀.₃₁", "formula": "Al29N15O59Si19", "method": "Quenched from the melt with the learned potential PET-MAD, which also gave the vibrations, and relaxed with its cell in r²SCAN (our DFT code). The gap with vibrations is from one snapshot, so its difference from the gap at rest is noisy. A gap is at Γ. It passes over one filled level for every 20 anions, and up to as many empty ones that are spread over fewer than ten atoms. The optical permittivity is from r²SCAN in VASP.", "check_against_measurements": {"summary": "Barriers for holes were compared with 18 photoemission values from three groups, mostly of simple oxides on GaN. A change of insulator within one group's values was 0.63 eV off, against 1.03 eV for predicting no change, but among the metal oxides alone it was hardly better than predicting no change. Barriers for electrons failed the same check (1.6 eV off, no better than no change), and oxynitrides, the interface's own dipole and the other properties are unchecked.", "properties": {"barrier for holes": {"bar": "missed, with an error in a change of 0.63 eV, where 0.5 was allowed and predicting no change gives 1.03", "least_change_taken_as_resolved": "0.65 eV"}}, "failed": {"barrier for electrons": "an error in a change of 1.63 eV, against a bar of 0.50 and 1.60 for predicting no change"}}, "known_limit": "Against 12 measured cases on GaN and SiC, ten of this method's conduction edges were within about 0.8 eV, as often high as low. MgO's was about 3 eV too low, and that of an oxide of Al and Ti 1.5 eV too high. So a change in the barrier for electrons between insulators was no better than predicting none.", "caveats": ["By our own rule, a cell is partly crystallised if its cations' strongest Bragg peak is over half a perfect crystal's. Glassy ones have 0.15 to 0.4 of it, and some lie between.", "The hybrid's gaps of these glasses can miss those of real films by about 2 eV either way. Silica's is 9.9 eV against a measured 8.9 (Afanas'ev and Stesmans, 2000), and MgO's barriers on GaN are 2.3 eV for holes and 0.1 for electrons, against a measured 1.2 and 2.8 (Supardan and colleagues, 2019)."], "quench_ps": 13.8, "partly_crystallised": false, "density_g_cm3": 2.394, "optical_permittivity_zz": 2.494, "gap_ev": {"r2scan": 3.931, "hse06": 4.96, "dielectric_dependent_pbe0": 7.15, "dielectric_dependent_pbe0_with_vibrations": 6.66}, "cations": {"Al": {"anions_around": 4.0, "median_bond_angstrom": 1.823}, "Si": {"anions_around": 4.053, "median_bond_angstrom": 1.647}}, "largest_force_left_ev_angstrom": 0.023, "structure_from_learned_potential": {"lattice_angstrom": [[11.979, 0.0, 0.0], [0.0, 11.979, 0.0], [0.0, 0.0, 11.979]], "sites_fractional": [["O", 0.0952, 0.5921, 0.3769], ["O", 0.7137, 0.267, 0.0209], ["O", 0.2571, 0.073, 0.0883], ["O", 0.8672, 0.0602, 0.9997], ["Al", 0.2286, 0.2636, 0.332], ["O", 0.8838, 0.9854, 0.214], ["Al", 0.5707, 0.0102, 0.3957], ["O", 0.8803, 0.8395, 0.0628], ["Al", 0.1209, 0.1255, 0.1326], ["N", 0.3, 0.6003, 0.2972], ["O", 0.7194, 0.9977, 0.361], ["O", 0.2788, 0.6725, 0.8153], ["Si", 0.9544, 0.6663, 0.7631], ["N", 0.3402, 0.0682, 0.6461], ["Al", 0.2143, 0.0673, 0.7424], ["O", 0.1834, 0.144, 0.8551], ["Al", 0.1069, 0.4302, 0.7036], ["Al", 0.3062, 0.7154, 0.9598], ["Al", 0.2425, 0.1126, 0.5303], ["Al", 0.2365, 0.881, 0.3603], ["Si", 0.5261, 0.1208, 0.8643], ["O", 0.9407, 0.4696, 0.9652], ["Si", 0.9186, 0.9688, 0.0818], ["Al", 0.2123, 0.9303, 0.0614], ["O", 0.7649, 0.8154, 0.5086], ["Al", 0.178, 0.2683, 0.9257], ["Si", 0.0254, 0.7032, 0.3523], ["O", 0.0143, 0.2446, 0.4737], ["Al", 0.1154, 0.6129, 0.1095], ["O", 0.1031, 0.2479, 0.0498], ["O", 0.4884, 0.6425, 0.4411], ["Al", 0.7658, 0.1474, 0.9412], ["O", 0.7368, 0.4828, 0.9795], ["N", 0.0071, 0.7178, 0.2018], ["O", 0.3943, 0.4549, 0.4603], ["O", 0.131, 0.3945, 0.8681], ["Si", 0.8444, 0.5701, 0.9711], ["Al", 0.3417, 0.5321, 0.7334], ["N", 0.0937, 0.2155, 0.2614], ["O", 0.4059, 0.8415, 0.5819], ["O", 0.4996, 0.5007, 0.2751], ["O", 0.9733, 0.8702, 0.57], ["Si", 0.5958, 0.3109, 0.0833], ["Al", 0.505, 0.4398, 0.5647], ["N", 0.5118, 0.1911, 0.1162], ["O", 0.6159, 0.4088, 0.4631], ["O", 0.3213, 0.2826, 0.9783], ["N", 0.0237, 0.5431, 0.7625], ["O", 0.4345, 0.7762, 0.9743], ["O", 0.0415, 0.7671, 0.7847], ["O", 0.512, 0.395, 0.0167], ["Al", 0.2727, 0.3847, 0.514], ["Si", 0.5184, 0.78, 0.0792], ["O", 0.5003, 0.257, 0.8585], ["O", 0.8645, 0.1702, 0.3224], ["O", 0.6022, 0.6762, 0.0705], ["N", 0.6666, 0.4063, 0.1726], ["O", 0.8798, 0.6897, 0.6534], ["N", 0.1233, 0.4782, 0.18], ["Si", 0.4673, 0.1868, 0.2562], ["Si", 0.4267, 0.3556, 0.9181], ["Al", 0.7189, 0.8417, 0.3764], ["Si", 0.793, 0.0688, 0.2682], ["N", 0.063, 0.9776, 0.1061], ["Si", 0.8849, 0.7709, 0.546], ["O", 0.2251, 0.9092, 0.7194], ["Al", 0.5991, 0.4064, 0.315], ["O", 0.0301, 0.046, 0.3975], ["O", 0.3482, 0.7952, 0.364], ["N", 0.2343, 0.8555, 0.1997], ["O", 0.0313, 0.3117, 0.6764], ["O", 0.4829, 0.0569, 0.2887], ["O", 0.9111, 0.3375, 0.1522], ["O", 0.8637, 0.655, 0.8693], ["Si", 0.4182, 0.5553, 0.3664], ["O", 0.5526, 0.2609, 0.3351], ["Al", 0.3703, 0.1555, 0.0412], ["Al", 0.0628, 0.9334, 0.4805], ["Al", 0.4593, 0.7807, 0.4584], ["Si", 0.3183, 0.7286, 0.2232], ["O", 0.7766, 0.1962, 0.8105], ["N", 0.24, 0.4552, 0.6433], ["O", 0.1033, 0.6054, 0.9669], ["Al", 0.595, 0.0459, 0.0934], ["Si", 0.017, 0.2023, 0.6044], ["N", 0.0887, 0.8308, 0.3677], ["Al", 0.7889, 0.1807, 0.6722], ["O", 0.7212, 0.228, 0.5603], ["O", 0.5706, 0.8632, 0.4064], ["Al", 0.052, 0.3425, 0.1607], ["O", 0.4219, 0.0698, 0.934], ["O", 0.7828, 0.7799, 0.2605], ["O", 0.2162, 0.8411, 0.9436], ["Al", 0.4754, 0.1419, 0.6281], ["Si", 0.9961, 0.17, 0.3621], ["O", 0.9223, 0.696, 0.4362], ["Al", 0.6005, 0.2547, 0.4909], ["O", 0.6313, 0.0806, 0.9481], ["N", 0.8207, 0.6191, 0.1019], ["Si", 0.8633, 0.7398, 0.1585], ["O", 0.9145, 0.1248, 0.6348], ["O", 0.4942, 0.2888, 0.5949], ["Si", 0.0526, 0.5046, 0.894], ["O", 0.7047, 0.099, 0.1737], ["Al", 0.1802, 0.7896, 0.8043], ["O", 0.4462, 0.7488, 0.1899], ["O", 0.5706, 0.9043, 0.0971], ["O", 0.3703, 0.4563, 0.8574], ["Al", 0.6725, 0.5578, 0.1], ["N", 0.2245, 0.9612, 0.4919], ["O", 0.5529, 0.0875, 0.7392], ["Al", 0.0774, 0.8602, 0.2152], ["Al", 0.7974, 0.3765, 0.0829], ["O", 0.2576, 0.6715, 0.0978], ["O", 0.471, 0.5305, 0.6678], ["O", 0.1261, 0.1166, 0.627], ["Si", 0.3113, 0.9299, 0.6075], ["O", 0.3405, 0.2316, 0.2407], ["N", 0.2766, 0.2375, 0.4702], ["O", 0.2035, 0.4065, 0.3749], ["O", 0.545, 0.1042, 0.502], ["Si", 0.1819, 0.5184, 0.302]]}, "structure_after_r2scan": {"lattice_angstrom": [[12.229, -0.02, 0.031], [-0.02, 11.66, -0.097], [0.031, -0.097, 12.018]], "sites_fractional": [["O", 0.095, 0.5895, 0.3784], ["O", 0.7105, 0.2619, 0.0204], ["O", 0.2523, 0.0743, 0.0863], ["O", 0.8641, 0.0587, 0.9995], ["Al", 0.2296, 0.2597, 0.3265], ["O", 0.8847, 0.9894, 0.2139], ["Al", 0.5734, 0.0108, 0.395], ["O", 0.88, 0.8362, 0.0653], ["Al", 0.1186, 0.1269, 0.1286], ["N", 0.2975, 0.6025, 0.2967], ["O", 0.7209, 0.0007, 0.363], ["O", 0.2756, 0.6693, 0.8133], ["Si", 0.9555, 0.6713, 0.767], ["N", 0.3364, 0.0716, 0.6463], ["Al", 0.2128, 0.0698, 0.741], ["O", 0.1858, 0.1472, 0.8554], ["Al", 0.1108, 0.432, 0.7056], ["Al", 0.3059, 0.7112, 0.9578], ["Al", 0.2408, 0.1132, 0.5308], ["Al", 0.2351, 0.8783, 0.3618], ["Si", 0.5219, 0.1145, 0.8664], ["O", 0.9493, 0.4703, 0.9654], ["Si", 0.9183, 0.9689, 0.082], ["Al", 0.209, 0.9285, 0.063], ["O", 0.7693, 0.8178, 0.5122], ["Al", 0.1837, 0.2738, 0.9285], ["Si", 0.0244, 0.7013, 0.3544], ["O", 0.0177, 0.2514, 0.4734], ["Al", 0.1154, 0.6173, 0.1102], ["O", 0.1043, 0.2522, 0.0482], ["O", 0.4879, 0.6413, 0.4315], ["Al", 0.7618, 0.1402, 0.9356], ["O", 0.7452, 0.4752, 0.9792], ["N", 0.0059, 0.717, 0.2046], ["O", 0.3903, 0.4558, 0.4604], ["O", 0.1378, 0.4007, 0.8678], ["Si", 0.8499, 0.5663, 0.9728], ["Al", 0.3402, 0.5341, 0.7343], ["N", 0.0924, 0.2168, 0.2591], ["O", 0.4049, 0.8412, 0.5783], ["O", 0.4873, 0.4874, 0.2703], ["O", 0.9746, 0.8738, 0.5714], ["Si", 0.5953, 0.3109, 0.0833], ["Al", 0.4997, 0.4471, 0.5631], ["N", 0.513, 0.1904, 0.1177], ["O", 0.61, 0.4145, 0.4629], ["O", 0.3242, 0.2863, 0.9828], ["N", 0.0285, 0.5484, 0.7634], ["O", 0.4352, 0.7651, 0.9703], ["O", 0.0406, 0.7759, 0.7895], ["O", 0.5154, 0.3978, 0.0171], ["Al", 0.2715, 0.3836, 0.5111], ["Si", 0.517, 0.7749, 0.0746], ["O", 0.4988, 0.2549, 0.86], ["O", 0.8674, 0.1735, 0.327], ["O", 0.6032, 0.6721, 0.0691], ["N", 0.6668, 0.4066, 0.1742], ["O", 0.8817, 0.6933, 0.6582], ["N", 0.1225, 0.4803, 0.1789], ["Si", 0.4679, 0.1838, 0.2566], ["Si", 0.4288, 0.3576, 0.9206], ["Al", 0.7218, 0.8417, 0.3814], ["Si", 0.7936, 0.0721, 0.27], ["N", 0.0606, 0.9761, 0.1046], ["Si", 0.8868, 0.7726, 0.5491], ["O", 0.2257, 0.9073, 0.7193], ["Al", 0.5949, 0.4073, 0.3148], ["O", 0.0339, 0.0467, 0.3964], ["O", 0.353, 0.8031, 0.3588], ["N", 0.2304, 0.857, 0.2016], ["O", 0.0283, 0.3156, 0.6799], ["O", 0.4855, 0.0514, 0.2881], ["O", 0.9106, 0.3339, 0.1498], ["O", 0.8675, 0.655, 0.8729], ["Si", 0.4131, 0.5521, 0.3617], ["O", 0.5514, 0.2588, 0.3367], ["Al", 0.3692, 0.1557, 0.0473], ["Al", 0.0653, 0.9352, 0.4834], ["Al", 0.46, 0.7827, 0.4536], ["Si", 0.3188, 0.7307, 0.2202], ["O", 0.7756, 0.1845, 0.8044], ["N", 0.2415, 0.4517, 0.6439], ["O", 0.104, 0.6156, 0.968], ["Al", 0.5977, 0.0454, 0.094], ["Si", 0.017, 0.206, 0.6025], ["N", 0.0902, 0.8293, 0.3702], ["Al", 0.79, 0.1797, 0.6659], ["O", 0.7183, 0.2291, 0.5596], ["O", 0.5759, 0.8607, 0.408], ["Al", 0.0485, 0.3451, 0.1589], ["O", 0.4206, 0.0668, 0.9397], ["O", 0.7868, 0.7787, 0.266], ["O", 0.2192, 0.8402, 0.9439], ["Al", 0.4729, 0.1418, 0.6305], ["Si", 0.9981, 0.1731, 0.3618], ["O", 0.9242, 0.6931, 0.44], ["Al", 0.5982, 0.2572, 0.4945], ["O", 0.628, 0.0759, 0.9467], ["N", 0.8221, 0.6155, 0.1037], ["Si", 0.8653, 0.738, 0.1628], ["O", 0.9139, 0.1269, 0.6248], ["O", 0.493, 0.2927, 0.5974], ["Si", 0.0565, 0.5106, 0.894], ["O", 0.7048, 0.0997, 0.1773], ["Al", 0.1787, 0.7892, 0.8063], ["O", 0.4439, 0.7468, 0.1844], ["O", 0.5693, 0.9018, 0.0934], ["O", 0.3747, 0.4589, 0.8577], ["Al", 0.6778, 0.5561, 0.0966], ["N", 0.2231, 0.9573, 0.4953], ["O", 0.5438, 0.0798, 0.7403], ["Al", 0.0762, 0.8633, 0.2196], ["Al", 0.795, 0.3695, 0.0876], ["O", 0.2583, 0.6708, 0.0968], ["O", 0.4644, 0.5418, 0.6651], ["O", 0.1246, 0.1195, 0.6262], ["Si", 0.3103, 0.9288, 0.6077], ["O", 0.3418, 0.2239, 0.236], ["N", 0.2787, 0.2339, 0.4627], ["O", 0.2059, 0.4055, 0.3714], ["O", 0.5424, 0.1038, 0.5036], ["Si", 0.1815, 0.5186, 0.3004]]}, "run_times": ["r²SCAN and HSE06 on the channel's crystal in our DFT code (8 atoms): 8 s on 16 vCPUs (Intel Xeon).", "melt, quench and vibrations of the glass with PET-MAD, 6 runs (122 atoms): 1,473 to 1,569 s each on 4 vCPUs (Intel Xeon).", "r²SCAN relaxation of the glass in our DFT code, 6 runs (122 atoms): 117 to 403 s each on 16 vCPUs (AMD EPYC, Intel Xeon).", "levels of the glass in our DFT code, once with HSE06 and twice with dielectric-dependent PBE0, 6 runs (122 atoms): 204 to 504 s each on 16 vCPUs (Intel Xeon).", "melt and quench of the insulator on the channel with PET-MAD, 10 runs (294 atoms): 1,216 to 2,300 s each on 16 vCPUs (AMD EPYC, Intel Xeon).", "r²SCAN relaxation of the stack in our DFT code, 10 runs (390 atoms): 156 to 381 s each on 16 vCPUs (AMD EPYC, Intel Xeon)."]}